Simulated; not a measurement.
{"formula": "UI2F", "space_group": "R3m", "property": "refractive index and optical absorption", "method": {"name": "r²SCAN+rVV10 by independent particles, moved to HSE06's gap, without excitons, local fields, phonons or spin–orbit coupling", "program": "dft", "known_error": "We have no test on magnets, and in our tests on 54 other crystals with direct gaps over 1.2 eV, it missed the refractive index measured below the gap by 3% on average."}, "notes": ["Spin–orbit coupling, which is left out, splits a partly filled f shell, and may change the gap and this spectrum markedly.", "The onsets share the error of HSE06's gap. We have no test on such magnets, and in our tests on four magnetic dioxides of actinides HSE06 missed the measured gap by 0.3 eV on average.", "The remaining notes are on the crystal's structure and ground state.", "A partly filled 5f shell has several states in r²SCAN, and a calculation can end in one that is up to 0.1 eV per atom above the lowest, with another gap and another ranking of the magnetic orders.", "The ground state's moments on uranium are the spins alone, without the orbital moments that spin–orbit coupling brings. The real moments on uranium, and their order, may be quite different, or they may vanish.", "r²SCAN puts the filled 5f levels of uranium too high and the empty ones too low, so the real gap may be much wider than r²SCAN's, as it was by 1.5 to 2 eV in our tests of three dioxides.", "With spin–orbit coupling a gap in r²SCAN+rVV10 is usually too narrow, so it needn't be nearer the real one than the gap without.", "r²SCAN+rVV10 can choose the wrong magnetic order, or give one to a crystal that really has none."], "caution": "Some of these results are doubtful; see the notes after them.", "values": {"refractive_index_at_long_wavelengths": 2.14, "electronic_permittivity": 4.58, "refractive_index_at_589_nm": 2.37, "refractive_index_at_589_nm_by_polarisation": {"across c": 2.44, "along c": 2.24}, "birefringence_at_long_wavelengths": 0.051, "birefringence_at_589_nm": 0.331, "abbe_number": null, "onset_of_direct_absorption_at_1_per_μm_eV": 2.16, "onset_above_band_gap_eV": 0.27, "onset_of_direct_absorption_at_10_per_μm_eV": 2.42, "direct_absorption_at_589_nm_per_μm": 0.57, "efficiency_of_an_ideal_solar_cell_0.5_μm_thick_by_direct_absorption_percent": 16.8}, "structure": {"cell": {"a": 4.248, "c": 23.457}, "sites": [["U", "3a", 0, 0, 0], ["I", "3a", 0, 0, 0.2396], ["I", "3a", 0, 0, 0.4272], ["F", "3a", 0, 0, 0.6667]], "relaxed_in": "r²SCAN+rVV10", "starting_structure": "a calculated one from the Alexandria database"}, "ground_state": {"method": "r²SCAN+rVV10", "program": "dft", "energy_above_hull_meV_per_atom": 0, "magnetic_order": "ferromagnetic", "kind_of_order_is_decided_in_this_method": false}, "notes_on_the_results": {"notes": ["Every transition is moved up by 1.19 eV, which makes the least direct gap 2.03 eV, as in HSE06. The band gap in HSE06 is 1.88 eV, and without phonons nothing is absorbed between the two.", "The transition across r²SCAN+rVV10's least direct gap, at Γ, is weak: its Kane energy 2|p|²/m is 0.05 eV, as a mean over polarisations (0.04 across c and 0.07 along c). That is summed over the 2 transitions within about 0.03 eV of the lowest. The first transition at that point whose mean Kane energy is 1 eV or more lies 2.07 eV higher.", "Some polarisation reaches 1 per μm at 2.13 eV, and at 2.47 eV all of them do, a spread of 0.34 eV. By axis, it is first reached at 2.14 eV across c and 2.47 eV along c.", "Up to 9 eV, the mean ε₂, smoothed by 0.1 eV, has peaks of 2.0 at 2.5 eV and 7.9 at 7.6 eV.", "Light of 589 nm lies above the direct gap, so the index there is the real part of a complex one, which we haven't tested and which can change fast with the wavelength. The mean index doesn't rise from 656 nm to 486, where it is 2.27 and 1.95, so it has no Abbe number.", "Sunlight (AM1.5G) offers 17.4 mA/cm² above the band gap of 1.88 eV, of which a film 500 nm thick on a mirror, with no reflection at its front, absorbs 11.6 by direct transitions. With only the radiative loss of a perfect absorber with that gap, a film's efficiency would be 16.8%. That is as uncertain as the absorption near the edge.", "The shift exceeds the gap that it corrects, so the strength of the absorption near the edge is uncertain. Where that absorption is strong, the index is uncertain too, even at long wavelengths. In a magnet one shift for all transitions is crude, and those within an ion's own shell, which colour many such crystals, are missing. Its magnetic order, with its orbitals, has less symmetry than the given structure, and so adds to any difference between polarisations. Domains, or warmth, would average that part out. Local fields would lower the index and the absorption most for light polarised perpendicular to its layers. In our tests on four layered semiconductors, that index less the one within the layers was 0.2 to 0.6 too high, so a large birefringence may be half the real one, and a small one many times too small or of the wrong sign. With uranium, spin–orbit coupling could lower the edge by anything from almost nothing to about 1.2 eV, and no value from this spectrum is corrected for that. If p, d or f levels of uranium and I form a band edge, spin–orbit coupling mixes them, which can brighten a weak or forbidden transition, though not one that parity forbids, and can shrink the spread between polarisations. r²SCAN+rVV10 misplaces the f levels of uranium, so the transitions from or to them are unreliable.", "The order of its spins splits polarisations that the given structure makes alike, so the spread of the onsets is unsure, and the birefringence may owe something to that order.", "The remaining notes are on the crystal's structure and ground state.", "The magnetic order is undecided, since an order that lay near or below parallel spins in rougher runs has no final run on this structure.", "The gap depends on the magnetic order: on the k-points of the final runs in r²SCAN+rVV10, an order with opposed spins at +4.2 meV per U has a gap about 0.3 eV wider than the given order's.", "A distortion to a lower symmetry shifts atoms by up to 0.02 Å, which is averaged out in the structure that is given."]}, "run_times": {"this_property": ["HSE06 single point with band energies, 2 runs (4 atoms, 64 k-points, bands at 4 k-points, spin-polarised): 73 s to 2.0 min each on 16 vCPUs.", "PBEsol+U single point, 2 runs (4 atoms, 24 k-points, spin-polarised): 4 to 8 s each on 4 vCPUs (AMD EPYC).", "PBEsol+U search for the lowest filling of the orbitals (4 atoms, 24 k-points, spin-polarised, light settings): 18 s on 4 vCPUs (Intel Xeon).", "r²SCAN+rVV10 single point with independent-particle optics (4 atoms, 324 k-points, 35 empty bands, k·p interpolation between the k-points, spin-polarised): 10 min on 16 vCPUs (Intel Xeon).", "r²SCAN+rVV10 single point with independent-particle optics (4 atoms, 324 k-points, 1 k-point for the optics, 20 empty bands, spin-polarised): 20 min on 4 vCPUs (Intel Xeon).", "Together these used 4.9 vCPU-hours."]}}